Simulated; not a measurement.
{"formula": "KAl(SO4)2", "space_group": "C2/m", "property": "spin–orbit splittings at the band edges", "method": {"name": "r²SCAN with spin–orbit coupling", "program": "dft", "known_error": "In our tests on 11 semiconductors with no atom heavier than tellurium, r²SCAN's split-off energies were typically 5% under the measured ones (in Carrier and Wei, arXiv:cond-mat/0403409), while its gaps are usually too narrow, and its spin splittings have had only one test against measurement (Sakano et al., arXiv:1205.3005)."}, "notes": ["The bands, and so the gap, were made self-consistent with spin–orbit coupling, with no atom moved.", "The crystal has an inversion, which with time reversal keeps every level twofold, so no band's spins are split.", "Coordinates of k are in the reciprocal axes of the conventional cell.", "The remaining notes are on the crystal's structure and ground state.", "The gap in r²SCAN is typically 20 to 30% too narrow, by our tests."], "caution": "The crystal's structure or ground state is in some doubt; see the notes after the results.", "structure": {"cell": {"a": 7.996, "b": 5.027, "c": 7.814, "beta": 95.15}, "sites": [["K", "2a", 0, 0, 0], ["Al", "2c", 0, 0, 0.5], ["S", "4i", 0.3691, 0, 0.6956], ["O", "4i", 0.2295, 0, 0.5592], ["O", "4i", 0.3163, 0, 0.8678], ["O", "8j", 0.0253, 0.2607, 0.3283]], "relaxed_in": "r²SCAN", "starting_structure": "a calculated one from the Open Quantum Materials Database"}, "values": {"r²SCAN_gap_without_the_coupling_eV": 6.67, "r²SCAN_gap_with_the_coupling_eV": 6.67, "valence_top_at": "zone-boundary point k = (1, 0, 0)", "conduction_bottom_at": "Γ", "valence_spin_splitting_meV": 0, "valence_spin_splitting_coefficient_α_eV_Å": 0, "conduction_spin_splitting_meV": 0, "conduction_spin_splitting_coefficient_α_eV_Å": 0}, "ground_state": {"method": "r²SCAN", "program": "dft", "energy_above_hull_meV_per_atom": 0, "magnetic_order": "none"}, "notes_on_the_results": {"notes": ["Without the coupling, neither edge is a threefold level that lies clear of the other bands, so no split-off energy is given.", "The remaining notes are on the crystal's structure and ground state.", "Learned potentials relaxed some other structures of this formula and put them higher, and DFT didn't calculate them, so one may still be lower."]}, "run_times": {"this_property": ["r²SCAN+SOC single point with band energies (12 atoms, 64 k-points, with a search for the band edges over many further k-points): 10 s on 16 vCPUs (AMD EPYC)."]}}